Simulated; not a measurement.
{"formula": "Ca2Pd3PtGe4", "space_group": "P-4m2", "property": "relaxed structure and formation energy", "method": {"name": "r²SCAN", "program": "dft", "known_error": "On alloys and other crystals with few anions or none in our tests, it missed measured formation enthalpies by 0.05 eV per atom and volumes by 1.5% on average. Its competing phases and elements may have used any of our builds. Put on one zero, their energies agreed within 0.13 meV per atom in nine of ten, but about one magnetic run in fifty ended in another state."}, "notes": ["A learned potential took the relaxation's first steps, and DFT finished it. No distortion of lower symmetry was looked for, except any that an order of spins or orbitals brings, so the crystal may be unstable against one.", "The values with spin–orbit coupling rest on a further run, with no atom moved. All the others leave it out.", "The hull is built from a list of measured and predicted phases of these elements, in the same method. Most of those were relaxed by a learned potential and then loosely by DFT, which in a few left the potential's cell as it was.", "In our tests the cohesive energies of 22 transition metals missed by 0.4 eV per atom on average, and a compound carries its elements' errors in proportion.", "The states at the Fermi level are averaged over about 0.1 eV.", "A label such as Pd1 counts that element's sites, in the structure's order.", "The formation energy is relative to fcc Ca, fcc Pd (ferromagnetic in r²SCAN, unlike the real metal; the moments lower that metal by about 10 meV per Pd atom), fcc Pt and diamond Ge.", "Our list of phases has no other structure of this formula, so none was compared."], "values": {"formation_energy_eV_per_atom": -0.726, "energy_above_hull_meV_per_atom": 35, "cohesive_energy_eV_per_atom": 4.49, "band_gap_eV": 0.0, "states_at_fermi_level_per_eV_per_atom": 0.44, "unenhanced_sommerfeld_coefficient_mJ_per_K2_per_mol_of_atoms": 1.04, "density_g_per_cm3": 7.83, "volume_Å3_per_atom": 18.77, "magnetic_order": "none", "formation_energy_with_spin_orbit_eV_per_atom": -0.719, "band_gap_with_spin_orbit_eV": 0.0, "states_at_fermi_level_with_spin_orbit_per_eV_per_atom": 0.45, "dimensions_of_bonding": 3, "is_polar": false, "nearest_neighbours_Å": {"Pd–Ge": 2.47, "Pt–Ge": 2.51, "Ca–Pd": 3.24}, "neighbours": {"Ca": "6 Pd (4 at 3.24 and 2 at 3.36 Å), 8 Ge (4 at 3.27 and 4 at 3.34 Å) and 2 Pt at 3.36 Å [1 more Ge at 3.92 Å]", "Pd1": "4 Ge at 2.51 Å, 4 Pt at 3.01 Å and 4 Ca at 3.36 Å", "Pd2": "5 Ge (1 at 2.47 and 4 at 2.53 Å) and 4 Ca at 3.24 Å", "Pt": "4 Ge at 2.51 Å, 4 Pd at 3.01 Å and 4 Ca at 3.36 Å", "Ge1 and Ge2": "4 Pd at 2.53 Å, 4 Ge at 3.01 Å and 4 Ca at 3.34 Å [distorted cuboctahedron]", "Ge3": "3 Pd (1 at 2.47 and 2 at 2.51 Å), 2 Pt at 2.51 Å and 4 Ca at 3.27 Å [1 more Ca at 3.92 Å]"}, "lowest_mixture_of_other_formulas": [{"formula": "CaPd2Ge2", "space_group": "I4/mmm", "share_of_atoms": 0.5, "formation_energy_eV_per_atom": -0.729, "structure_is_from": "the Materials Project"}, {"formula": "CaPdPtGe2", "space_group": "P4/nmm", "share_of_atoms": 0.5, "formation_energy_eV_per_atom": -0.792, "structure_is_by_analogy": true}], "energy_above_that_mixture_meV_per_atom": 35}, "structure": {"cell": {"a": 4.264, "c": 10.327}, "sites": [["Ca", "2g", 0, 0.5, 0.2516], ["Pd", "1a", 0, 0, 0], ["Pd", "2g", 0, 0.5, 0.6328], ["Pt", "1b", 0.5, 0.5, 0], ["Ge", "1c", 0.5, 0.5, 0.5], ["Ge", "1d", 0, 0, 0.5], ["Ge", "2g", 0, 0.5, 0.8717]], "relaxed_in": "r²SCAN", "before_relaxation": {"source": "a calculated one from the Alexandria database", "space_group": "P-4m2", "cell": {"a": 4.273, "c": 10.533}, "sites": [["Ca", "2g", 0, 0.5, 0.2525], ["Pd", "1a", 0, 0, 0], ["Pd", "2g", 0, 0.5, 0.6358], ["Pt", "1b", 0.5, 0.5, 0], ["Ge", "1c", 0.5, 0.5, 0.5], ["Ge", "1d", 0, 0, 0.5], ["Ge", "2g", 0, 0.5, 0.8705]]}}, "notes_on_the_results": {"notes": ["No lower state came from starting with parallel spins."]}, "run_times": {"relaxation_and_ground_state": ["The learned potential PET-MAD, first guess at the structure, which DFT may not use (10 atoms): 12 s on 4 vCPUs (AMD EPYC).", "r²SCAN single point, 5 runs (10 atoms): from 12 s (192 k-points, light settings) to 29 s (486 k-points) on 4 vCPUs (AMD EPYC), summing to 1.8 min.", "r²SCAN relaxation (10 atoms, 196 k-points, 6 steps): 31 s on 4 vCPUs (AMD EPYC).", "r²SCAN relaxation (10 atoms, 486 k-points, 5 steps): 20 s on 16 vCPUs (AMD EPYC).", "r²SCAN single point with band energies (10 atoms, 256 k-points, bands at 126 k-points): 19 s on 16 vCPUs (AMD EPYC).", "r²SCAN single point with density of states (10 atoms, 147 k-points, 1,176-point k-mesh for the density of states): 39 s on 4 vCPUs (AMD EPYC).", "r²SCAN+SOC single point with density of states (10 atoms, 147 k-points, 1,176-point k-mesh for the density of states): 41 s on 16 vCPUs (AMD EPYC).", "Together these used 34 vCPU-minutes."]}}